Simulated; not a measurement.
{"formula": "AlI3", "space_group": "P2_1/c", "property": "relaxed structure and ground state", "method": {"name": "r²SCANh", "program": "dft", "in_general": "The crystal is relaxed with density functional theory in a plane-wave PAW code, using r²SCANh, a hybrid of r²SCAN with a tenth of exact exchange, with spin. DFT starts from a learned potential's guess (PET-MAD or PET-OMat) where that lies near the starting structure, and from the starting structure too where the guess goes far. A few collinear magnetic orders are tried wherever a moment survives, and the relaxation keeps the starting symmetry unless such an order lowers it. All this is at 0 K, for perfectly ordered crystals, without zero-point energy, spin–orbit coupling, a Hubbard U or long-range dispersion forces. Here r²SCAN relaxes each crystal first and searches its magnetic orders. r²SCANh then relaxes it again on a coarser k-mesh, and its energy is corrected to the usual mesh by the change that r²SCAN shows between the two. That leaves an error of about 2 meV per atom in an insulator, and up to 20 in a metal. Where both functionals give a crystal no moments and a gap of over 0.15 eV, and r²SCAN shows that the coarser mesh displaces its structure, that is corrected in the same way.", "caveats": ["Spin–orbit coupling, which is left out, may narrow this gap. In our tests on 207 iodides, pooled over methods from PBE and r²SCAN to hybrids and G₀W₀, it took 0.2 eV off the gap in the median, and up to 0.5."]}, "values": {"volume_Å3_per_atom": 45.3, "density_g_per_cm3": 3.74, "formation_energy_eV_per_atom": -0.808, "band_gap_eV": 4.26, "least_direct_gap_eV": 4.28, "magnetic_order": "none"}, "structure": {"cell": {"a": 9.827, "b": 6.317, "c": 12.287, "beta": 108.15}, "sites": [["Al", "4e", 0.191, 0.0031, 0.0473], ["I", "4e", 0.0013, 0.7209, 0.3869], ["I", "4e", 0.321, 0.2573, 0.4545], ["I", "4e", 0.326, 0.7323, 0.7052]], "relaxed_in": "r²SCANh", "starting_structure": "a measured one from the Crystallography Open Database", "before_relaxation": {"space_group": "P2_1/c", "cell": {"a": 9.591, "b": 6.069, "c": 11.902, "beta": 108.05}, "sites": [["Al", "4e", 0.1947, 0.0019, 0.0485], ["I", "4e", 0.0008, 0.7312, 0.3833], ["I", "4e", 0.3274, 0.2495, 0.4538], ["I", "4e", 0.3295, 0.7448, 0.7094]]}}, "measured": ["Measured at an unlisted temperature: a = 9.591 Å, b = 6.069 Å, c = 11.902 Å and β = 108.05° (Zeitschrift für Kristallographie 219, 88, 2004; COD 8104000). The relaxed volume is 10.0% larger. In the measured cell, the relaxed fractional coordinates put every atom within 0.10 Å of its measured place."], "notes_on_the_results": {"notes": ["Relaxed AlI₃: space group P2_1/c, 16 atoms in the primitive cell, 45.30 Å³ per atom, 3.74 g/cm³", "Neighbours: Al has 4 I (2 at 2.48 and 2 at 2.66 Å) [AlI₄ tetrahedron, angles 96 to 120°]. I1 has 2 Al at 2.66 Å (84° apart). I2 has 1 Al at 2.48 Å. I3 has 1 Al at 2.48 Å. The shortest Al–Al distance is 3.57 Å.", "The strongest bonds, judged by their lengths, form separate Al₂I₆ groups, and the shortest contact between those is I–I at 4.36 Å.", "Formation energy: −0.808 eV per atom, from fcc Al (space group Fm-3m) and solid I₂ (space group Cmce).", "Magnetism: no moments.", "r²SCAN had relaxed the crystal to 45.36 Å³ per atom.", "Band gap (r²SCANh): 4.26 eV, indirect, from a point near k = (0.33, 0.42, 0.17) to Γ. The least direct gap is 4.28 eV, at Γ. Spin–orbit coupling, which is left out, may narrow this gap. In our tests on 207 iodides, pooled over methods from PBE and r²SCAN to hybrids and G₀W₀, it took 0.2 eV off the gap in the median, and up to 0.5. On this structure r²SCAN's gap is 3.64 eV, and its least direct gap is 3.67 eV. Here k is in the reciprocal axes of the conventional cell."]}, "run_times": {"this_calculation": ["r²SCAN single point, 2 runs (16 atoms): 8 s (9 k-points) and 22 s (18 k-points, spin-polarised) on 4 vCPUs (AMD EPYC).", "r²SCAN single point (16 atoms, 48 k-points): 7 s on 16 vCPUs (AMD EPYC).", "r²SCAN relaxation, 2 runs (16 atoms): 11 s (48 k-points, 2 steps) and 12 s (18 k-points, 6 steps) on 16 vCPUs (AMD EPYC).", "r²SCANh relaxation (16 atoms, 9 k-points, 5 steps): 89 s on 16 vCPUs (AMD EPYC).", "r²SCAN single point with band energies, 3 runs (16 atoms, 18 k-points): from 8 s (bands at 25 k-points) to 24 s (bands at 44 k-points) on 16 vCPUs (AMD EPYC), summing to 40 s.", "r²SCANh single point with band energies (16 atoms, 12 k-points, bands at 1 k-point): 25 s on 32 vCPUs (AMD EPYC).", "Together these used 58 vCPU-minutes."]}}